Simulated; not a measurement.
{"material": "amorphous Sn₀.₉Ti₀.₁O₂ on Si", "family": "amorphous insulators on silicon, germanium and other cubic channels", "design": {"channel": "Si", "host": "Sn", "guest": "Ti", "share": 0.1, "nitrogen": 0}, "what": "one cell of amorphous Sn₀.₉Ti₀.₁O₂", "formula": "Sn33Ti4O74", "method": "Quenched from the melt with the learned potential PET-MAD, which also gave the vibrations, and relaxed with its cell in r²SCAN (our DFT code). The gap with vibrations is from one snapshot, so its difference from the gap at rest is noisy. A gap is at Γ. It passes over one filled level for every 20 anions, and up to as many empty ones that are spread over fewer than ten atoms. The optical permittivity is from r²SCAN in VASP.", "check_against_measurements": {"summary": "This method failed its check, against internal photoemission from one group on 12 channels and photoemission from seven groups on silicon. Between channels, a change in the insulator's conduction edge over the channel's valence edge was 0.68 eV off (root mean square), where 0.5 was allowed and predicting no change gives 0.70. A change of insulator was 0.69 eV off for electrons, against 0.64, and 0.87 for holes, against 0.92. Without silica, both were about twice as far off as predicting no change. Against internal photoemission, the conduction edges of insulators other than silica lay 0.5 eV too low on silicon, on average, and 0.5 eV too high on germanium. Barriers for holes were 0.7 eV too high on average, and Al₂O₃'s and HfO₂'s on silicon 0.9 to 2.3 eV too high. Nine of the alloy channels weren't compared, SiGe among them. The channel's gap, which the barrier for electrons subtracts, is unchecked, as are the density, the permittivity and the bonds.", "properties": {}}, "caveats": ["By our own rule, a cell is partly crystallised if its cations' strongest Bragg peak is over half a perfect crystal's. Glassy ones have 0.15 to 0.4 of it, and some lie between.", "The hybrid's gaps of these glasses can miss those of real films by about 2 eV either way. Silica's is 9.9 eV against a measured 8.9 (Afanas'ev and Stesmans, 2000)."], "quench_ps": 14.1, "partly_crystallised": false, "density_g_cm3": 5.955, "optical_permittivity_zz": 4.173, "gap_ev": {"r2scan": 1.695, "hse06": 2.726, "dielectric_dependent_pbe0": 3.361, "dielectric_dependent_pbe0_with_vibrations": 3.089}, "cations": {"Sn": {"anions_around": 5.788, "median_bond_angstrom": 2.07}, "Ti": {"anions_around": 5.25, "median_bond_angstrom": 1.902}}, "largest_force_left_ev_angstrom": 0.049, "structure_from_learned_potential": {"lattice_angstrom": [[11.441, 0.0, 0.0], [0.0, 11.441, 0.0], [0.0, 0.0, 11.441]], "sites_fractional": [["O", 0.0766, 0.2103, 0.6343], ["O", 0.1855, 0.9043, 0.0], ["O", 0.0344, 0.5692, 0.9673], ["Sn", 0.3057, 0.2998, 0.0604], ["O", 0.8749, 0.0661, 0.0289], ["Ti", 0.8373, 0.1583, 0.1669], ["Sn", 0.772, 0.0176, 0.8848], ["O", 0.5941, 0.7642, 0.8125], ["O", 0.7085, 0.9064, 0.4558], ["O", 0.678, 0.6271, 0.618], ["O", 0.8066, 0.7898, 0.684], ["O", 0.7293, 0.2671, 0.2708], ["O", 0.6754, 0.9332, 0.994], ["O", 0.05, 0.5478, 0.5862], ["O", 0.7954, 0.175, 0.8014], ["Sn", 0.9082, 0.6625, 0.0718], ["Sn", 0.5122, 0.898, 0.7352], ["Ti", 0.6162, 0.4792, 0.6092], ["O", 0.9773, 0.2439, 0.1786], ["Sn", 0.0238, 0.9783, 0.9903], ["O", 0.7898, 0.6993, 0.1931], ["Sn", 0.3314, 0.5203, 0.6251], ["Sn", 0.7578, 0.3145, 0.907], ["Sn", 0.7491, 0.652, 0.784], ["O", 0.0656, 0.748, 0.7505], ["O", 0.2965, 0.9712, 0.2371], ["O", 0.4907, 0.4981, 0.5114], ["O", 0.2324, 0.6022, 0.7452], ["Sn", 0.4827, 0.5732, 0.1432], ["O", 0.8856, 0.5556, 0.7699], ["O", 0.6733, 0.4858, 0.791], ["O", 0.624, 0.4908, 0.2155], ["Sn", 0.3984, 0.1175, 0.2592], ["O", 0.1992, 0.42, 0.1599], ["O", 0.055, 0.7321, 0.2812], ["O", 0.482, 0.2016, 0.1362], ["Ti", 0.1099, 0.071, 0.5667], ["O", 0.5529, 0.7352, 0.1574], ["Sn", 0.0574, 0.6507, 0.4348], ["O", 0.4402, 0.409, 0.1101], ["O", 0.7626, 0.6897, 0.9575], ["Sn", 0.5234, 0.4554, 0.8831], ["O", 0.1529, 0.2775, 0.3931], ["O", 0.0948, 0.0898, 0.8779], ["O", 0.4349, 0.8146, 0.3703], ["Sn", 0.3603, 0.2265, 0.5173], ["Sn", 0.1433, 0.8422, 0.1831], ["Sn", 0.4447, 0.6533, 0.4337], ["Sn", 0.6544, 0.1734, 0.6781], ["O", 0.4722, 0.47, 0.7165], ["O", 0.873, 0.6293, 0.4265], ["O", 0.5015, 0.6098, 0.9717], ["Sn", 0.1093, 0.2459, 0.8127], ["O", 0.3923, 0.696, 0.6043], ["Sn", 0.8594, 0.011, 0.4557], ["Sn", 0.069, 0.374, 0.5362], ["O", 0.0859, 0.4856, 0.3755], ["O", 0.0676, 0.009, 0.1726], ["O", 0.722, 0.216, 0.0587], ["O", 0.2605, 0.3651, 0.5764], ["O", 0.335, 0.1442, 0.9661], ["O", 0.4782, 0.9288, 0.5763], ["O", 0.6908, 0.3319, 0.6106], ["O", 0.9254, 0.3342, 0.9384], ["Sn", 0.0299, 0.4106, 0.065], ["Sn", 0.2304, 0.7758, 0.6677], ["O", 0.1333, 0.9426, 0.6642], ["O", 0.3802, 0.3099, 0.3606], ["O", 0.4772, 0.2013, 0.6476], ["O", 0.6641, 0.003, 0.7363], ["O", 0.8354, 0.061, 0.2882], ["Ti", 0.4121, 0.2033, 0.8181], ["O", 0.08, 0.398, 0.7397], ["Sn", 0.6026, 0.7781, 0.9911], ["Sn", 0.0964, 0.1544, 0.278], ["O", 0.922, 0.8427, 0.4987], ["O", 0.4435, 0.8768, 0.0155], ["O", 0.9159, 0.9236, 0.8508], ["O", 0.152, 0.32, 0.9709], ["O", 0.1592, 0.7685, 0.5112], ["O", 0.9249, 0.0351, 0.6177], ["O", 0.7083, 0.4619, 0.4384], ["Sn", 0.418, 0.8504, 0.1927], ["O", 0.2548, 0.0912, 0.512], ["O", 0.3391, 0.8545, 0.7844], ["Sn", 0.5429, 0.9496, 0.4208], ["O", 0.2793, 0.565, 0.46], ["Sn", 0.2519, 0.4356, 0.3313], ["O", 0.5899, 0.2636, 0.83], ["O", 0.7256, 0.1352, 0.5088], ["O", 0.9273, 0.2974, 0.4716], ["O", 0.9116, 0.5034, 0.1554], ["O", 0.0358, 0.0579, 0.4157], ["Sn", 0.606, 0.3226, 0.1521], ["Sn", 0.3241, 0.9712, 0.9269], ["Sn", 0.0537, 0.5688, 0.7753], ["Sn", 0.7491, 0.5767, 0.3063], ["O", 0.3921, 0.567, 0.2857], ["Sn", 0.9636, 0.8756, 0.6827], ["O", 0.2849, 0.7437, 0.1644], ["O", 0.6493, 0.4159, 0.0028], ["O", 0.2744, 0.2074, 0.7522], ["O", 0.4727, 0.1152, 0.4182], ["O", 0.2491, 0.1903, 0.1918], ["O", 0.9979, 0.814, 0.0677], ["Sn", 0.7624, 0.2988, 0.4436], ["O", 0.4548, 0.0383, 0.8255], ["O", 0.5303, 0.9825, 0.2464], ["Sn", 0.7678, 0.7448, 0.5111], ["O", 0.3851, 0.3501, 0.9028], ["O", 0.6326, 0.6836, 0.4]]}, "structure_after_r2scan": {"lattice_angstrom": [[11.063, 0.063, -0.098], [0.063, 11.595, 0.095], [-0.098, 0.095, 11.508]], "sites_fractional": [["O", 0.0624, 0.1975, 0.6585], ["O", 0.1946, 0.8895, 0.0073], ["O", 0.0392, 0.5559, 0.9726], ["Sn", 0.3171, 0.3038, 0.0669], ["O", 0.8832, 0.0659, 0.0175], ["Ti", 0.8431, 0.1476, 0.1594], ["Sn", 0.7813, 0.0137, 0.8688], ["O", 0.6032, 0.7853, 0.7995], ["O", 0.6862, 0.9108, 0.4681], ["O", 0.6854, 0.6172, 0.6053], ["O", 0.8211, 0.7777, 0.6635], ["O", 0.7454, 0.2641, 0.2598], ["O", 0.6829, 0.9358, 0.9806], ["O", 0.0458, 0.5422, 0.5969], ["O", 0.8201, 0.1678, 0.7901], ["Sn", 0.9091, 0.6522, 0.0609], ["Sn", 0.505, 0.9203, 0.7358], ["Ti", 0.6082, 0.4786, 0.6313], ["O", 0.9834, 0.2358, 0.1814], ["Sn", 0.0296, 0.9644, 0.9959], ["O", 0.8051, 0.7007, 0.1891], ["Sn", 0.3231, 0.5194, 0.6279], ["Sn", 0.7629, 0.2949, 0.9027], ["Sn", 0.7448, 0.661, 0.774], ["O", 0.0707, 0.7393, 0.7868], ["O", 0.2972, 0.9547, 0.2286], ["O", 0.4834, 0.5115, 0.5303], ["O", 0.2362, 0.593, 0.7584], ["Sn", 0.4438, 0.6013, 0.1307], ["O", 0.8743, 0.5465, 0.7861], ["O", 0.6338, 0.5224, 0.7883], ["O", 0.6066, 0.5083, 0.1803], ["Sn", 0.4044, 0.1067, 0.2149], ["O", 0.1934, 0.4185, 0.1706], ["O", 0.1117, 0.717, 0.2983], ["O", 0.4737, 0.2671, 0.1692], ["Ti", 0.1049, 0.0664, 0.5839], ["O", 0.5659, 0.7365, 0.1515], ["Sn", 0.0543, 0.6437, 0.4447], ["O", 0.3847, 0.4683, 0.042], ["O", 0.7684, 0.6969, 0.9476], ["Sn", 0.5018, 0.4697, 0.899], ["O", 0.1624, 0.26, 0.4108], ["O", 0.1312, 0.0818, 0.9035], ["O", 0.43, 0.8169, 0.3676], ["Sn", 0.3404, 0.2296, 0.494], ["Sn", 0.1572, 0.8343, 0.1843], ["Sn", 0.4385, 0.657, 0.435], ["Sn", 0.6709, 0.1794, 0.6583], ["O", 0.4459, 0.4319, 0.7325], ["O", 0.8691, 0.6163, 0.4215], ["O", 0.5018, 0.6342, 0.9616], ["Sn", 0.0974, 0.2407, 0.8301], ["O", 0.3834, 0.6985, 0.6121], ["Sn", 0.853, 0.0, 0.445], ["Sn", 0.0676, 0.3696, 0.5541], ["O", 0.0785, 0.4757, 0.3882], ["O", 0.0688, 0.0002, 0.1782], ["O", 0.7183, 0.2105, 0.054], ["O", 0.2512, 0.368, 0.5819], ["O", 0.3594, 0.1183, 0.0409], ["O", 0.4519, 0.9326, 0.5777], ["O", 0.6989, 0.3456, 0.5969], ["O", 0.9368, 0.314, 0.9408], ["Sn", 0.0326, 0.4008, 0.0742], ["Sn", 0.2348, 0.7703, 0.6941], ["O", 0.1418, 0.9407, 0.6855], ["O", 0.388, 0.3492, 0.3821], ["O", 0.4817, 0.2092, 0.6222], ["O", 0.6628, 0.0138, 0.7251], ["O", 0.8302, 0.0527, 0.2784], ["Ti", 0.4273, 0.2257, 0.7842], ["O", 0.0714, 0.3913, 0.7486], ["Sn", 0.6044, 0.7833, 0.981], ["Sn", 0.1016, 0.1448, 0.2878], ["O", 0.9033, 0.8353, 0.4428], ["O", 0.4518, 0.89, 0.0125], ["O", 0.9295, 0.9201, 0.8459], ["O", 0.1615, 0.3174, 0.9781], ["O", 0.1039, 0.7669, 0.562], ["O", 0.9217, 0.0053, 0.6091], ["O", 0.6913, 0.4525, 0.3914], ["Sn", 0.4374, 0.8526, 0.1864], ["O", 0.257, 0.0907, 0.5499], ["O", 0.3448, 0.8604, 0.8006], ["Sn", 0.5191, 0.9599, 0.4251], ["O", 0.2643, 0.5834, 0.4654], ["Sn", 0.2485, 0.4483, 0.3368], ["O", 0.6149, 0.2631, 0.8015], ["O", 0.7296, 0.1426, 0.4946], ["O", 0.931, 0.2934, 0.4803], ["O", 0.896, 0.4902, 0.1438], ["O", 0.0353, 0.0555, 0.4237], ["Sn", 0.6312, 0.3417, 0.146], ["Sn", 0.3167, 0.9898, 0.9323], ["Sn", 0.0505, 0.5608, 0.7833], ["Sn", 0.7405, 0.5792, 0.2873], ["O", 0.3925, 0.5634, 0.2908], ["Sn", 0.98, 0.8554, 0.6817], ["O", 0.3128, 0.7318, 0.1466], ["O", 0.6594, 0.4137, 0.9843], ["O", 0.2724, 0.2275, 0.7782], ["O", 0.4382, 0.1146, 0.3909], ["O", 0.2514, 0.2002, 0.2115], ["O", 0.0039, 0.8007, 0.076], ["Sn", 0.7666, 0.3069, 0.4306], ["O", 0.4412, 0.062, 0.8222], ["O", 0.5411, 0.9869, 0.2431], ["Sn", 0.7621, 0.7416, 0.493], ["O", 0.435, 0.305, 0.9263], ["O", 0.625, 0.6813, 0.3878]]}, "run_times": ["r²SCAN and HSE06 on the channel's crystal in our DFT code (8 atoms): 26 s on 16 vCPUs (Intel Xeon).", "melt, quench and vibrations of the glass with PET-MAD, 6 runs (111 atoms): 895 to 1,900 s each on 4 vCPUs (AMD EPYC, Intel Xeon).", "r²SCAN relaxation of the glass in our DFT code, 6 runs (111 atoms): 127 to 674 s each on 16 vCPUs (AMD EPYC, Intel Xeon).", "levels of the glass in our DFT code, once with HSE06 and twice with dielectric-dependent PBE0, 6 runs (111 atoms): 401 to 671 s each on 16 vCPUs (AMD EPYC, Intel Xeon).", "melt and quench of the insulator on the channel with PET-MAD, 10 runs (224 atoms): 416 to 1,428 s each on 16 vCPUs (AMD EPYC, Intel Xeon).", "r²SCAN relaxation of the stack in our DFT code, 10 runs (224 atoms): 136 to 316 s each on 16 vCPUs (AMD EPYC, Intel Xeon)."]}